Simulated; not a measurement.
{"formula": "Cd2Zn2TeSe3", "space_group": "C2", "property": "spin–orbit splittings at the band edges", "method": {"name": "r²SCAN with spin–orbit coupling", "program": "dft", "known_error": "In our tests on 11 semiconductors with no atom heavier than tellurium, r²SCAN's split-off energies were typically 5% under the measured ones (in Carrier and Wei, arXiv:cond-mat/0403409), while its gaps are usually too narrow, and its spin splittings have had only one test against measurement (Sakano et al., arXiv:1205.3005)."}, "notes": ["The bands, and so the gap, were made self-consistent with spin–orbit coupling, with no atom moved.", "The remaining notes are on the crystal's structure and ground state.", "The gap in r²SCAN+rVV10 is typically 20 to 30% too narrow, by our tests.", "With spin–orbit coupling a gap in r²SCAN+rVV10 is usually too narrow, so it needn't be nearer the real one than the gap without."], "structure": {"cell": {"a": 13.194, "b": 6.001, "c": 6.009, "beta": 116.52}, "sites": [["Cd", "4c", 0.1294, 0, 0.869], ["Zn", "4c", 0.1299, 0.5229, 0.3917], ["Te", "2a", 0, 0.2897, 0], ["Se", "2b", 0, 0.7364, 0.5], ["Se", "4c", 0.2499, 0.2645, 0.7224]], "relaxed_in": "r²SCAN+rVV10", "starting_structure": "a calculated one from the Open Quantum Materials Database"}, "values": {"r²SCAN_gap_without_the_coupling_eV": 1.32, "r²SCAN_gap_with_the_coupling_eV": 1.17, "valence_top_at": "Γ", "conduction_bottom_at": "Γ", "valence_split_off_energy_eV": 0.5, "valence_spin_splitting_meV": 0, "valence_spin_splitting_coefficient_α_eV_Å": "under 0.05", "conduction_spin_splitting_meV": 0, "conduction_spin_splitting_coefficient_α_eV_Å": "under 0.05"}, "ground_state": {"method": "r²SCAN+rVV10", "program": "dft", "energy_above_hull_meV_per_atom": 25, "magnetic_order": "none"}, "notes_on_the_results": {"notes": ["Without the coupling, the valence edge at Γ has three levels within 71 meV. With it, the second pair of levels there lies 46 meV lower than the first, and the third 531 meV lower. That fits one threefold level which the crystal field has split, with a split-off energy of 505 meV, though the levels' orbitals weren't examined.", "Without the coupling, the conduction edge isn't a threefold level that lies clear of the other bands, so it gets no split-off energy.", "Spins at the valence edge: the band's two branches lie within 1 meV of each other. Near Γ they have no splitting that is linear in k, or one with a coefficient under 0.05 eV Å.", "Spins at the conduction edge: the band's two branches lie within 1 meV of each other. Near Γ they have no splitting that is linear in k, or one with a coefficient under 0.05 eV Å."]}, "run_times": {"this_property": ["r²SCAN single point, 2 runs (8 atoms): 15 s (200 k-points) and 21 s (48 k-points) on 4 vCPUs.", "r²SCAN single point with band energies, 2 runs (8 atoms, 48 k-points): 29 s (bands at 5 k-points) and 48 s (bands at 106 k-points) on 4 vCPUs (Intel Xeon).", "r²SCAN+SOC single point with band energies (8 atoms, 48 k-points, with a search for the band edges over many further k-points): 42 s on 16 vCPUs (AMD EPYC).", "Together these used 19 vCPU-minutes."]}}